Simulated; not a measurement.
{"formula": "V2FePt", "space_group": "P4/mmm", "property": "magnetic ground state among collinear orders", "method": {"name": "r²SCAN", "program": "dft", "known_error": "On metals of V to Ni other than oxides and halides in our tests, it told rightly whether a magnet has a net moment or is an antiferromagnet in 82 of 96, made strong magnets' net moments 14% too large on average, and gave moments to 13 of 22 that have no magnetic order. Its competing phases and elements may have used any of our builds. Put on one zero, their energies agreed within 0.13 meV per atom in nine of ten, but about one magnetic run in fifty ended in another state."}, "notes": ["The moments are spins alone, and a site's is that within a sphere whose radius is about 0.4 of its atom's shortest bond.", "The values with spin–orbit coupling rest on a further run, with no atom moved and the spins started along c. All the others leave it out.", "The polarisation is averaged over about 0.1 eV.", "Moments that are too large can reverse the polarisation's sign, as they do in iron.", "r²SCAN puts the magnetic metals Cr, Fe and Co too low in energy beside many of their compounds, so one that has been made can seem unstable, most of all where that element is among its competing phases.", "In our tests r²SCAN made most magnetic metals' net moments too large, a few by over half. A weak moment can be several times too large, and even a large one may not be real."], "caution": "Some of these results are doubtful; see the notes after them.", "structure": {"cell": {"a": 3.814, "c": 3.763}, "sites": [["V", "2e", 0, 0.5, 0.5], ["Fe", "1a", 0, 0, 0], ["Pt", "1c", 0.5, 0.5, 0]], "relaxed_in": "r²SCAN", "starting_structure": "a calculated one from the Alexandria database"}, "values": {"magnetic_order": "ferrimagnetic", "kind_of_order_is_decided_in_this_method": true, "net_moment_μB_per_formula_unit": 0.92, "magnetisation_T": 0.2, "site_moments_μB": {"V": 1.5, "Fe": -2.64, "Pt": 0.08}, "spin_polarisation_at_fermi_level_percent": 23, "with_spin_orbit": {"sizes_of_spin_moments_μB": {"V": 1.48, "Fe": 2.64}, "net_spin_moment_μB_per_formula_unit": 0.87}, "without_it_on_the_same_k_points": {"sizes_of_spin_moments_μB": {"V": 1.5, "Fe": 2.64}, "net_spin_moment_μB_per_formula_unit": 0.93}, "list_of_orders": [{"order": "the ground state's order (spins opposed in all of the Fe–V pairs at 2.68 Å, none of the V–V pairs at 2.70 Å and none of the Fe–Fe pairs at 3.75 Å)", "energy_meV_per_magnetic_atom": 0}, {"order": "spins opposed in half of the Fe–V pairs at 2.68 Å, all of the V–V pairs at 2.70 Å and none of the Fe–Fe pairs at 3.75 Å (0.2 to 1.1 μB on V)", "energy_meV_per_magnetic_atom": 38}, {"order": "spins opposed in half of the Fe–V pairs at 2.68 Å, all of the V–V pairs at 2.70 Å and all of the Fe–Fe pairs at 3.75 Å (0.7 μB on V)", "energy_meV_per_magnetic_atom": 42}]}, "ground_state": {"method": "r²SCAN", "program": "dft", "energy_above_hull_meV_per_atom": 141}, "notes_on_the_results": {"notes": ["By their coarse meshes of k-points, the list's energies can be several meV off.", "Spins are opposed in all of the Fe–V pairs at 2.68 Å and in none of the V–V pairs at 2.70 Å.", "This is the lowest state found from ten collinear starts. The list's distances and energies, per V or Fe atom, are from rougher runs with fewer k-points, on the structure relaxed from parallel spins. Some spins of a parallel start turned over by themselves, so there is no relaxed parallel state to compare with. The list leaves out further states, from +47 up."]}}